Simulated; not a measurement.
{"formula": "BaMn(SeO4)2", "space_group": "R-3", "property": "effective masses", "method": {"name": "r²SCAN+U without spin–orbit coupling or phonons, as the bare bands' conductivity masses, averaged over each edge's carriers at 300 K", "program": "The DFT code and BoltzTraP2 26.3.1"}, "notes": ["A carrier's mass is the harmonic mean over directions.", "The distance to the next band is the least at one k-point, among the states within 0.1 eV of the edge.", "A density-of-states mass is that of one band with both spins which would hold as many carriers.", "The moments are held in their order, which a real crystal may have lost at 300 K. Another order, even of nearly the same energy, can halve or double a heavy mass.", "These masses can depend strongly on the U, and with the same U two codes differed by a quarter in one of our tests. Real carriers in such a crystal may hop as small polarons, which are left out.", "Coordinates of k are in the reciprocal axes of the conventional cell.", "The remaining notes are on the crystal's structure and ground state.", "In our tests on oxides of divalent Mn or Ni, the gap in r²SCAN with a U was mostly too narrow, by up to 1.8 eV.", "r²SCAN+U can choose the wrong magnetic order, or give one to a crystal that really has none."], "caution": "Some of these results are doubtful; see the notes after them.", "structure": {"cell": {"a": 5.106, "c": 22.674}, "sites": [["Ba", "3a", 0, 0, 0], ["Mn", "3b", 0, 0, 0.5], ["Se", "6c", 0, 0, 0.2447], ["O", "6c", 0, 0, 0.3176], ["O", "18f", 0.0025, 0.3107, 0.2239]], "relaxed_in": "r²SCAN+U (U = 1.7 eV on Mn)", "starting_structure": "a calculated one from the Alexandria database"}, "values": {"electron_mass_mₑ": 0.53, "electron_masses_by_direction_mₑ": {"in the ab plane": 0.5, "along c": 0.6}, "electron_density_of_states_mass_mₑ": 0.33, "effective_density_of_conduction_states_at_300_K_per_cm3": 4.7e+18, "conduction_bottom_at": "Γ", "distance_to_the_next_conduction_band_of_its_spin_eV": 1.27, "distance_to_the_conduction_bottom_of_the_other_spin_eV": 0.23, "hole_mass_mₑ": 7.3, "hole_masses_by_direction_mₑ": {"in the ab plane": 5.4, "along c": 23}, "hole_density_of_states_mass_mₑ": 7.6, "effective_density_of_valence_states_at_300_K_per_cm3": 5.3e+20, "valence_top_at": "zone-boundary point k = (0.5, 0, 0.5)", "distance_to_the_next_valence_band_of_its_spin_eV": 0.01, "distance_to_the_valence_top_of_the_other_spin_eV": 1.51}, "ground_state": {"method": "r²SCAN+U", "program": "dft", "energy_above_hull_meV_per_atom": 52, "magnetic_order": "ferromagnetic", "kind_of_order_is_decided_in_this_method": false}, "notes_on_the_results": {"notes": ["The remaining notes are on the crystal's structure and ground state.", "The magnetic order is undecided, since the lowest states are too close to rank with confidence.", "The gap depends on the order: in r²SCAN+U and on the same k-points, another state, with opposed spins and no net moment, has a gap that is 0.12 eV wider."], "on_the_method": {"known_error": "We have no test on magnets or on bands as narrow as its holes', whose masses depend strongly on the functional and the U, and whose real carriers often hop as small polarons."}}, "run_times": {"this_property": ["r²SCAN+U single point with band energies, 5 runs (12 atoms, 256 k-points, spin-polarised): from 9 s (bands at 56 k-points) to 34 s (bands at 320 k-points) on 16 vCPUs (AMD EPYC), summing to 93 s.", "BoltzTraP2, band interpolation and Boltzmann transport (12 atoms, 4 bands, 354 irreducible k-points): 7 s on 4 vCPUs (AMD EPYC).", "Together these used 25 vCPU-minutes."]}}